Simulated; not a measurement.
{"formula": "CaMg2(PO4)2", "space_group": "P-3", "property": "lattice thermal conductivity", "of": {"temperature_K": 600}, "method": {"name": "the phonons' Boltzmann equation with three-phonon, four-phonon and isotope scattering, and wave-like tunnelling between branches, on forces from r²SCAN", "program": "The DFT code, and phono3py 4.13, with our own scripts for the force constants, the four-phonon rates and the isotopes' scattering", "known_error": "In our test of r²SCAN near 300 K on 7 crystals with such strongly damped phonons, it was typically a factor of 1.4 from the measured value, and mostly too low. Our first tests had four-phonon rates from the quartic constants alone. With this record's method, on r²SCAN's or r²SCAN+rVV10's forces from the DFT code, 68 crystals' conductivities near 300 K lay a median of 12% above their measured values, and missed them by a factor of 1.3 on average. Most of those have no molecular ion."}, "notes": ["The crystal is taken as perfectly ordered, and any mixing of its elements on one kind of site, as in a solid solution, would usually lower the conductivity, and greatly if their masses differ widely.", "The conductivity is a mean over directions, for the perfect lattice as it is at 0 K, whether or not that survives to this temperature.", "The force constants were fitted to the forces in 108 randomly displaced supercells, with Born charges found by perturbation theory with r²SCAN.", "The strongest bonds set the cubic forces' share, which says little of a loosely held atom.", "The carriers' medians are weighted by the heat that each mode carries, and that of the free path needn't be the product of the other two. These medians follow whichever modes still carry the heat, so more scattering can raise them.", "Branches are counted from the lowest at each wavevector.", "The phonons' mesh has 567 wavevectors, and a listed mode's share of the heat is that of all its equivalent wavevectors together. The modes nearest Γ also stand for the longer waves that the mesh misses, so their shares, and those of the lowest frequencies, depend on the mesh. The four-phonon rates are sampled at random, so the lifetime and share of a mode that is scattered mostly that way can be far off.", "Tunnelling between branches is in the conductivity, and is left out of the shares of the heat and of the medians.", "An element's sites are numbered in the order in which the structure lists them.", "Wavevectors q are in the reciprocal axes of the conventional cell.", "The remaining notes are on the crystal's structure and ground state.", "The gap in r²SCAN is typically 20 to 30% too narrow, by our tests."], "caution": "Some of these results are doubtful; see the notes after them.", "structure": {"cell": {"a": 5.152, "c": 7.576}, "sites": [["Ca", "1a", 0, 0, 0], ["Mg", "2d", "1/3", "2/3", 0.2958], ["P", "2d", "1/3", "2/3", 0.7439], ["O", "2d", "1/3", "2/3", 0.5448], ["O", "6g", 0.0411, 0.3946, 0.8137]], "relaxed_in": "r²SCAN", "starting_structure": "a calculated one, made by putting other elements into a structure from the Materials Project or the Crystallography Open Database and relaxing it with the learned potential PET-OMat"}, "values": {"conductivity_W_per_m_K": 2.0, "conductivity_by_axis_W_per_m_K": {"a": 2.1, "b": 2.1, "c": 1.9}, "isotopically_pure_conductivity_W_per_m_K": 2.0, "conductivity_in_100_nm_grains_W_per_m_K": 1.9, "conductivity_by_axis_within_one_100_nm_grain_W_per_m_K": {"a": 1.9, "b": 1.9, "c": 1.7}, "frequency_below_which_heat_is_carried_in_100_nm_grains_cm-1": {"50%": 93, "90%": 419}, "percent_of_heat_by_the_lowest_three_branches_in_100_nm_grains": 54, "lattice_thermal_diffusivity_mm2_per_s": 0.75, "isochoric_heat_capacity_MJ_per_m3_K": 2.68, "heat_carriers": {"median_free_path_nm": 3.1, "median_speed_km_per_s": 3.0, "median_lifetime_ps": 1.2, "percent_of_heat_capacity_that_carries_half_the_heat": 2.0}, "frequency_below_which_heat_is_carried_cm-1": {"50%": 82, "90%": 358}, "percent_of_heat_by_frequency_cm-1": {"0 to 200": 81, "200 to 400": 10, "400 to 600": 2, "600 to 800": 1, "800 to 1000": 0, "1000 to 1200": 5, "over 1200": 1}, "percent_of_heat_by_branch": {"1": 17, "2": 27, "3": 15, "4": 5, "5": 3, "6": 3, "7 to 39": 30}, "modes_that_carry_the_most_heat": [{"branch": 2, "at": "q = (1/9, 0, 0)", "equivalent_wavevectors": 6, "frequency_cm-1": 32, "speed_km_per_s": 3.9, "lifetime_ps": 14, "percent_of_heat": 7.2}, {"branch": 3, "at": "q = (0, 0, 1/7)", "equivalent_wavevectors": 2, "frequency_cm-1": 43, "speed_km_per_s": 6.8, "lifetime_ps": 9.2, "percent_of_heat": 3.6}, {"branch": 1, "at": "q = (1/9, 0, 0)", "equivalent_wavevectors": 6, "frequency_cm-1": 28, "speed_km_per_s": 3.6, "lifetime_ps": 6.9, "percent_of_heat": 3.0}, {"branch": 2, "at": "q = (0, 1/9, 1/7)", "equivalent_wavevectors": 6, "frequency_cm-1": 42, "speed_km_per_s": 4.0, "lifetime_ps": 6.4, "percent_of_heat": 2.7}, {"branch": 3, "at": "q = (1/9, 0, 0)", "equivalent_wavevectors": 6, "frequency_cm-1": 59, "speed_km_per_s": 6.3, "lifetime_ps": 1.9, "percent_of_heat": 2.6}, {"branch": 3, "at": "q = (0, 1/9, 1/7)", "equivalent_wavevectors": 6, "frequency_cm-1": 69, "speed_km_per_s": 6.1, "lifetime_ps": 2.0, "percent_of_heat": 2.0}, {"branch": 1, "at": "q = (0, 1/9, 1/7)", "equivalent_wavevectors": 6, "frequency_cm-1": 37, "speed_km_per_s": 3.4, "lifetime_ps": 5.4, "percent_of_heat": 1.6}, {"branch": 3, "at": "q = (1/9, 0, 1/7)", "equivalent_wavevectors": 6, "frequency_cm-1": 73, "speed_km_per_s": 6.3, "lifetime_ps": 1.5, "percent_of_heat": 1.6}], "heat_capacity_weighted_anharmonic_linewidth_percent_of_frequency": 4.6, "cubic_forces_at_classical_thermal_displacements_percent_of_harmonic": 20, "four_phonon_percent_of_heat_carrying_phonons_scattering": 20, "tunnelling_percent_of_conductivity": 28}, "ground_state": {"method": "r²SCAN", "program": "dft", "energy_above_hull_meV_per_atom": 26, "magnetic_order": "none"}, "notes_on_the_results": {"notes": ["The isotopes' scattering is by Tamura's formula, with each atom's density of modes from our own sum over 25,641 wavevectors, in place of phono3py's widths.", "The four-phonon rates are our own sum of the golden rule. Beside the quartic constants, their amplitude has the cubic ones in second order, which cancel much of the quartic term where stiff bonds swing.", "Resonances, which the three-phonon rates already count, are subtracted from the four-phonon ones, and a rate that then falls below zero is set to zero.", "The conductivity would be 20% higher without four-phonon scattering, and unchanged in the relaxation-time approximation.", "Our own correction for the longest sound waves, which phono3py's mesh samples poorly, gives 8% of the conductivity.", "The grains' walls are taken to scatter every phonon. The conductivity in grains includes 0.56 W/(m K) of tunnelling, which was calculated again with the walls' scattering added to the modes' widths. The values by axis within one grain include tunnelling.", "Tunnelling isn't calculated again for the mean values without four-phonon scattering and with one isotope of each element, but is held at 0.56 W/(m K).", "By the fitted force constants, the lowest optical mode at Γ is 90 cm⁻¹, with 90% of its kinetic energy on O (50% on O1 and 40% on O2); and the lowest mode of the waves that double the cell, at A, is 48 cm⁻¹, moving the atoms mostly perpendicular to c, with 48% of its kinetic energy on O (47% on O2), 21% on Mg, 17% on P and 14% on Ca. A mode can be low because its atoms are heavy, so these shares needn't show which atom is held most loosely.", "At 600 K its phonons are strongly damped. Heat then also shifts their frequencies, which is left out, and can change the value by a third or more.", "A separate calculation of its harmonic spectrum, by frozen waves, found no imaginary mode at its own wavevectors."]}, "run_times": {"this_property": ["Drawing of randomly displaced supercells: 2 s on 4 vCPUs (AMD EPYC).", "r²SCAN single point, 66 runs: from 9 s (39 atoms, 6 k-points) to 23 s (52 atoms, 6 k-points) on 4 vCPUs (AMD EPYC), summing to 18 min.", "r²SCAN single point, 46 runs: from 6 s (65 atoms, 6 k-points) to 11 s (52 atoms, 2×2×2 k-mesh) on 16 vCPUs (AMD EPYC), summing to 6.5 min.", "r²SCAN DFPT permittivity and Born charges with their ground state (13 atoms, 75 k-points, further k-points of its own for the field's response): 11 s on 4 vCPUs (AMD EPYC 9R45).", "phono3py and our own script, phonon Boltzmann transport with three-phonon scattering and randomly sampled four-phonon processes, after a fit of force constants to given forces (13 atoms, 567 three-phonon q-points): 11 min on 16 vCPUs (AMD EPYC).", "Together these used 5.8 vCPU-hours."]}}